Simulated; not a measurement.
{"formula": "C4H12F2Ga2N2O8P2", "space_group": "P-1", "property": "band gap under pressure", "method": {"name": "r²SCAN+rVV10, from cells of slightly less and more volume with the shape and atoms relaxed, at 0 K", "program": "dft", "known_error": "In our tests of r²SCAN on nine mostly stiff crystals without moments, the gap's dE/d ln V was on average 1.0 eV from the measured one and its dE/dP 7 meV per GPa, though a soft crystal's error per GPa can be many times that."}, "notes": ["Its molecules, chains or layers are only weakly bound to one another, so the modulus, and any slope per GPa, is rough.", "The remaining notes are on the crystal's structure and ground state.", "The gap in r²SCAN+rVV10 is typically 20 to 30% too narrow, by our tests."], "structure": {"cell": {"a": 5.037, "b": 6.295, "c": 8.88, "alpha": 77.1, "beta": 79.74, "gamma": 89.31}, "sites": [["N", "2i", 0.1438, 0.4997, 0.3458], ["H", "2i", -0.0072, 0.4652, 0.2889], ["H", "2i", 0.07, 0.8358, 0.2949], ["H", "2i", 0.1974, 0.1664, 0.438], ["H", "2i", 0.2627, 0.7487, 0.4449], ["H", "2i", 0.3235, 0.5154, 0.2656], ["H", "2i", 0.3396, 0.3477, 0.5295], ["Ga", "2i", 0.3335, 0.8061, 0.8571], ["C", "2i", 0.0897, 0.7087, 0.3972], ["C", "2i", 0.1642, 0.3148, 0.4809], ["P", "2i", 0.2383, 0.2746, 0.9371], ["O", "2i", 0.0712, 0.7531, 0.0378], ["O", "2i", 0.3183, 0.2558, 0.0994], ["O", "2i", 0.3165, 0.5002, 0.8265], ["O", "2i", 0.381, 0.111, 0.8499], ["F", "2i", 0.2653, 0.8763, 0.6593]], "relaxed_in": "r²SCAN+rVV10", "starting_structure": "a measured one from the Crystallography Open Database"}, "values": {"gap_slope_with_pressure_meV_per_GPa": 119, "gap_slope_with_log_volume_eV": -5.32, "least_direct_gap_slope_with_log_volume_eV": -5.32, "hydrostatic_bulk_modulus_GPa": 44.6}, "ground_state": {"method": "r²SCAN+rVV10", "program": "dft", "energy_above_hull_meV_per_atom": 65, "band_gap_eV": 5.54, "magnetic_order": "none"}, "notes_on_the_results": {"notes": ["With 2% less and more volume (steps of 0.02 in ln V), and the shape and atoms relaxed, the pressure changes by +0.95 and −0.83 GPa, which is a bulk modulus of 44.6 GPa. Each 1% of volume changes a by 0.40%, b by 0.22% and c by 0.33%, and the angles too.", "The r²SCAN+rVV10 gap changes by +104 meV when squeezed and by −108 meV when stretched, so dE/d ln V is −5.32 eV and dE/dP is 119.3 meV per GPa.", "The gap stays direct, so the least direct gap has nearly the same slope."]}, "run_times": {"this_property": ["r²SCAN+rVV10 relaxation in a fixed cell, 9 runs (32 atoms, 160 k-points): from 17 s (1 step) to 52 s (8 steps) on 16 vCPUs (AMD EPYC), summing to 5.7 min.", "r²SCAN+rVV10 single point with band energies, 3 runs (32 atoms, bands at 82 k-points): from 10 s to 13 s (both of those: 40 k-points) on 16 vCPUs (AMD EPYC), summing to 34 s.", "Together these used 1.7 vCPU-hours."]}}